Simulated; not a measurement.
{"formula": "IrHCl4", "space_group": "C2/c", "property": "electric field gradients and quadrupole couplings", "method": {"name": "r²SCAN+rVV10", "program": "dft", "known_error": "These runs use's own PAW data, which differ from the ground state's."}, "notes": ["The gradients are for atoms at rest. Vzz is the tensor's principal value of largest size. A coupling is the size of eQVzz/h, for the isotope's tabulated quadrupole moment Q (Stone, IAEA, INDC(NDS)-0833, 2021). A site's number counts its element's sites in the structure's order.", "Spin–orbit coupling is left out, which can move the gradients at and beside Ir. In our tests it moved some heavy elements' by next to nothing, and Bi's in Bi₂Se₃ by over half.", "Our tests had no ²H.", "The remaining notes are on the crystal's structure and ground state.", "In our tests on compounds of Rh, Ir, Pd, Pt or Au with oxygen or a halogen, the gap in r²SCAN+rVV10 was typically 30 to 50% narrower than HSE06's, which may itself be too wide."], "caution": "Some of these results are doubtful; see the notes after them.", "structure": {"cell": {"a": 5.486, "b": 16.433, "c": 6.117, "beta": 95.79}, "sites": [["Ir", "4e", 0, 0.0521, 0.25], ["H", "4e", 0, 0.6487, 0.25], ["Cl", "8f", 0.2327, 0.049, 0.5947], ["Cl", "8f", 0.2443, 0.1539, 0.1132]], "relaxed_in": "r²SCAN+rVV10", "starting_structure": "a calculated one from the Alexandria database"}, "values": {"sites": {"Ir": {"Vzz_1e21_V_per_m2": 5.7, "asymmetry": 0.15, "Vzz_axis": "at 21° to its shortest bond (to Cl)", "isotope": "191Ir", "quadrupole_coupling_size_MHz": 112, "highest_NQR_line_MHz": 56.5}, "H": {"Vzz_1e21_V_per_m2": 0.43, "asymmetry": 0.08, "isotope": "2H", "quadrupole_coupling_size_MHz": 0.03, "highest_NQR_line_MHz": 0.023}, "Cl1": {"Vzz_1e21_V_per_m2": -22.8, "asymmetry": 0.45, "isotope": "35Cl", "quadrupole_coupling_size_MHz": 45.0, "highest_NQR_line_MHz": 23.3}, "Cl2": {"Vzz_1e21_V_per_m2": -18.9, "asymmetry": 0.82, "isotope": "35Cl", "quadrupole_coupling_size_MHz": 37.4, "highest_NQR_line_MHz": 20.7}}}, "ground_state": {"method": "r²SCAN+rVV10", "program": "dft", "energy_above_hull_meV_per_atom": 54, "magnetic_order": "none"}, "notes_on_the_results": {"notes": ["By Löwdin's projections in the DFT code, Ir's d orbitals hold 7.67 electrons, and dxy + dx²−y² − (dxz + dyz)/2 − dz² is 0.00, with z along the axis of Vzz. These counts move charge from anions to cations, so they compare only between sites with like neighbours, and to about 0.03 electron. A positive imbalance makes Vzz more positive, but uneven p orbitals, which aren't counted, often outweigh it.", "The gradient at Ir is less sure than the known error says.", "Where the asymmetry is near 1, Vzz's sign and axis say little."]}, "run_times": {"this_property": ["r²SCAN+rVV10 single point with electric field gradients (12 atoms, 144 k-points): 18 s on 4 vCPUs (Intel Xeon).", "r²SCAN+rVV10 single point (12 atoms, 144 k-points): 15 s on 16 vCPUs (Intel Xeon).", "Together these used 5.2 vCPU-minutes."]}}